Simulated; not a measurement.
{"molecule": "SiF2(NHMe)", "what": "The cross section and rate for the ionisation of difluoro(methylamido)silicon by electrons, with its polarisability, in the gas", "formula": "CH4F2NSi", "ligands": {"NHMe": "methylamido"}, "about": "Each species is calculated as one molecule in vacuum, in its lowest form found. Molecules are chosen to fill series, and some have never been made.", "series": ["The ions of Si(NHMe)X2, in the gas", "The ions of SiF2X, in the gas", "The ions of SiFₙ(NHMe), in the gas"], "method": {"structure": "The lowest form found of the neutral, a doublet, from starts that the learned potential OrbMol-v2 proposed. It was relaxed in ωB97X-D3(BJ), in PySCF.", "cross_section": "The binary-encounter-Bethe (BEB) model of Kim and Rudd (Phys. Rev. A 50, 3954), a formula with no fitted constant, on the binding and kinetic energies of Hartree–Fock orbitals from PySCF 2.15.1. Those are in def2-TZVP. The level with the largest share (95%) of the orbital that ωB97X-D3(BJ)'s ion lacks is moved to ωB97M-V's vertical ionisation energy, as is any that lies above that, and the others keep Hartree–Fock's energies, which are often too deep. The rates depend strongly on those levels, so they're rougher than the peak. It's the total over all the ions that a collision gives, but leaves out excitation followed by autoionisation. Orbitals of like energies are listed together. Atoms beyond Ne have that basis uncontracted, and SBKJC core potentials, after Huo and Kim (Chem. Phys. Lett. 319, 576). Ionisation from those cores is left out.", "on_G₀W₀'s_levels": "The same sum, on ωB97X-D3(BJ)'s orbitals in that basis, with their binding energies from PySCF's G₀W₀ (density-fitted, by analytic continuation), and with no level moved. Each estimates a band of the photoelectron spectrum, without spin–orbit coupling, though beyond about 20 eV a real band often breaks up into satellites. Levels that DFT puts deeper than 40 eV only keep DFT's energies, and are marked so. A level's make-up is Löwdin's, in the free atoms' orbitals. Each spin has levels of its own, which only roughly stand for the ion's multiplets.", "dipole_and_polarisability": "ωB97M-V without its VV10 term, in PySCF, with all electrons in x2c-TZVPPall and diffuse functions. The polarisability is the electronic part alone, from the dipole in small static fields."}, "checks_against_measurements": ["On 13 measured peak cross sections of main-group molecules (etchants, CO2 and halides of Si, Ga, Ge and Sn), BEB on Hartree–Fock's levels is off by a mean of 1.54 Å² (20.6%), and it misses the limits that were set beforehand (20% in values, 50% in their differences, and 85% of those with the right sign). Its mean signed error is -9.8%, and its largest is 3.71 Å². Its differences between related molecules are 38% off, and 10 of the 11 that are clearly not zero have the right sign. On those 13, BEB on G₀W₀'s levels is off by 22.7%, and misses the limits too. On 7 more (alcohols, oxides of nitrogen and C2H2), which are too few to judge, the two are off by 12.5% and 20.6%, or 16.1% and 19.5% with a rough value for SiMe4.", "The rates, and the cross sections away from the peak, aren't checked.", "On 240 measured photoelectron bands up to 20 eV, of 50 small closed-shell molecules with no metal (matched in order), G₀W₀ is off by a mean of 0.24 eV (1.6%) and at most 1.0 eV, which passes the limit of 3% that was set beforehand. On 58 measured first bands of closed shells, many with heavy atoms, G₀W₀ is off by a mean of 0.15 eV (1.3%) and at most 0.5 eV, which passes the limit of 3% that was set beforehand. Radicals' aren't checked.", "On 16 measured polarisabilities (of hydrides, halides, three metallocenes and OsO4), ωB97M-V is off by a mean of 0.31 Å³ (3.6%), which passes the limit of 6% that was set beforehand, as do its trends. It had no case like this one, so this counts as unchecked."], "vertical_ionisation_energy_eV": {"ωB97M-V": 8.45, "PBE0-D3(BJ)": 8.59, "r²SCAN-D4": 8.51, "B2GP-PLYP-D3(BJ)": 8.51, "CCSD(T)": 8.47}, "Hartree–Fock_orbitals_[binding_eV,kinetic_eV,electrons]": [[9.7, 33.6, 1, "moved to the ionisation energy"], [11.0, 39.4, 1], [12.0, 37.5, 1], [14.6, 33.6, 2], [16.2, 41.9, 2], [16.6, 31.7, 1], [16.8, 36.8, 1], [17.4, 80.2, 3], [17.8, 75.5, 1], [18.1, 68.1, 2], [18.3, 75.6, 1], [18.7, 74.2, 1], [18.9, 66.2, 1], [19.1, 59.1, 1], [19.5, 71.3, 2], [21.0, 63.3, 1], [21.5, 61.5, 1], [25.1, 37.9, 2], [32.4, 47.5, 2], [43.2, 102.6, 4], [306.6, 436.0, 2], [423.4, 601.8, 2], [715.4, 1013.4, 4]], "BEB_cross_section_Å²": {"10 eV": 0.151, "12 eV": 0.388, "15 eV": 0.902, "20 eV": 2.23, "30 eV": 5.1, "50 eV": 7.91, "70 eV": 8.84, "100 eV": 9.01, "200 eV": 7.65, "500 eV": 4.75, "1000 eV": 2.95}, "its_peak": {"eV": 90, "Å²": 9.04}, "BEB_rate_coefficient_for_Maxwellian_electrons_m³_per_s": {"kT = 2 eV": {"value": 2.1e-16, "with_the_methods'_highest_and_lowest_ionisation_energies": [2e-16, 2.1e-16]}, "kT = 3 eV": {"value": 1.5e-15, "with_the_methods'_highest_and_lowest_ionisation_energies": [1.4e-15, 1.5e-15]}, "kT = 5 eV": {"value": 9.1e-15, "with_the_methods'_highest_and_lowest_ionisation_energies": [8.9e-15, 9.1e-15]}, "kT = 10 eV": {"value": 5.1e-14, "with_the_methods'_highest_and_lowest_ionisation_energies": [5.1e-14, 5.1e-14]}}, "on_G₀W₀'s_levels": {"G₀W₀_levels_[binding_eV,kinetic_eV,electrons,make-up]": [[8.8, 36.0, 1, "29% Si 3s, 26% Si 3p"], [10.3, 41.1, 1, "70% N 2p"], [11.0, 41.1, 1, "56% N 2p"], [13.9, 37.9, 2, "34% C 2p, 31% H 1s"], [15.2, 60.9, 2, "48% F 2p, 22% C 2p"], [15.3, 82.7, 3, "91% F 2p"], [15.7, 43.8, 2, "37% C 2p, 28% F 2p"], [15.7, 81.0, 1, "92% F 2p"], [16.4, 62.0, 4, "60% F 2p"], [17.2, 73.5, 2, "78% F 2p"], [17.7, 52.4, 2, "40% F 2p, 25% N 2p"], [19.3, 54.2, 2, "48% F 2p, 21% N 2p"], [22.7, 39.1, 2, "33% C 2s, 32% H 1s"], [28.1, 48.4, 2, "52% N 2s"], [37.2, 102.8, 4, "87% F 2s"], [280.6, 435.5, 2, "99% C 1s", "DFT's"], [392.3, 601.3, 2, "100% N 1s", "DFT's"], [673.6, 1012.9, 4, "100% F 1s", "DFT's"]], "BEB_cross_section_Å²": {"10 eV": 0.0987, "12 eV": 0.405, "15 eV": 0.971, "20 eV": 2.76, "30 eV": 5.98, "50 eV": 9.03, "70 eV": 10.0, "100 eV": 10.1, "200 eV": 8.54, "500 eV": 5.28, "1000 eV": 3.27}, "its_peak": {"eV": 88, "Å²": 10.2}, "BEB_rate_coefficient_for_Maxwellian_electrons_m³_per_s": {"kT = 2 eV": 2.1e-16, "kT = 3 eV": 1.6e-15, "kT = 5 eV": 1.1e-14, "kT = 10 eV": 6e-14}, "agreement": "Its first level, at 8.82 eV, is 4% above ωB97M-V's vertical ionisation energy. Its peak is 13% above that on Hartree–Fock's levels, and its rate at kT = 3 eV is 9% above theirs."}, "in_ωB97M-V": {"dipole_moment_D": 2.93, "mean_polarisability_Å³": 7.56}, "atoms_in_ωB97X-D3(BJ)_Å": "Si 0.000 0.000 0.000; F -0.947 -1.244 0.351; F -0.910 1.305 -0.196; C 1.417 0.647 -2.323; N 0.741 -0.344 -1.492; H 1.020 1.639 -2.098; H 1.225 0.448 -3.380; H 2.500 0.667 -2.161; H 1.034 -1.295 -1.660", "run_times": ["ωB97X-D3(BJ) relaxations of a neutral species, with its vibrations, and its single points in four functionals and with spin–orbit coupling, and its ions at that structure, its Hartree–Fock orbitals and its dipole in small fields, in PySCF (9 atoms): 541 s on 4 vCPUs (AMD EPYC).", "ωB97X-D3(BJ) single points of a neutral and its cation, with the neutral's Hartree–Fock orbitals and G0W0 levels, in PySCF (9 atoms): 63 s on 4 vCPUs (Intel Xeon)."]}